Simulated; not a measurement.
{"formula": "GdCmZr2O7", "space_group": "Imma", "property": "Mössbauer parameters", "of": {"nucleus": "155Gd"}, "method": {"name": "r²SCAN", "program": "dft", "known_error": "In our tests its isomer shifts missed 17 measured ones by 0.02 mm/s on average, of a range of 0.7."}, "notes": ["The parameters are for atoms at rest. Velocities are for the γ ray of 86.5 keV. The coupling is eQVzz, for the ground level's tabulated quadrupole moment Q of +1270 mb (Stone, IAEA, INDC(NDS)-0833, 2021).", "The isomer shift is against a source in SmPd₃, from the density at the nucleus by a straight line that is fitted to the measured shifts of 17 sites. Thirteen of those sites are in closely related silicides, and none is in an oxide. In our tests on three metals, Vzz was 0.4 to 1.6 times the measured one.", "Spin–orbit coupling is left out, which can move the gradients at and beside Gd and Cm. In our tests it moved some heavy elements' by next to nothing, and Bi's in Bi₂Se₃ by over half.", "The gradients are those of the magnetic state, whose order, uneven filling of the orbitals or slight distortion can give a site a gradient or an asymmetry that the structure's symmetry forbids.", "The remaining notes are on the crystal's structure and ground state.", "Nearly all the compounds of Cm from which the hull is built are copies of like elements' compounds, so a missing competing phase is likelier than usual.", "The gap in r²SCAN is typically 20 to 30% too narrow, by our tests.", "With spin–orbit coupling a gap in r²SCAN is usually too narrow, so it needn't be nearer the real one than the gap without.", "r²SCAN can choose the wrong magnetic order, or give one to a crystal that really has none."], "structure": {"cell": {"a": 7.51, "b": 7.514, "c": 10.627}, "sites": [["Gd", "4a", 0, 0, 0], ["Cm", "4c", 0.25, 0.25, 0.25], ["Zr", "4b", 0, 0, 0.5], ["Zr", "4d", 0.25, 0.25, 0.75], ["O", "4e", 0, 0.25, 0.1207], ["O", "4e", 0, 0.25, 0.4135], ["O", "4e", 0, 0.25, 0.8361], ["O", "16j", 0.2121, 0.0392, 0.6244]], "relaxed_in": "r²SCAN", "starting_structure": "a guess, made by putting other elements into another crystal's structure, with its cell estimated from like compounds, by learned potentials and a fit to DFT's volumes"}, "values": {"sites": {"Gd": {"isomer_shift_mm_per_s": 0.63, "quadrupole_coupling_mm_per_s": -9.85, "Vzz_1e21_V_per_m2": -22.4, "asymmetry": 0.05, "Vzz_axis": "towards a neighbouring O"}}}, "ground_state": {"method": "r²SCAN", "program": "dft", "energy_above_hull_meV_per_atom": 10, "magnetic_order": "antiferromagnetic"}, "notes_on_the_results": {"notes": ["No hyperfine field is given, since in our tests at Eu and Gd its contact part was 3 to 8 times the whole measured field."]}, "run_times": {"this_property": ["r²SCAN single point with electric field gradients (22 atoms, 5×5×5 k-mesh, spin-polarised): 76 s on 16 vCPUs (Intel Xeon)."]}}